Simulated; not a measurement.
{"formula": "BaAuAs", "space_group": "P6_3/mmc", "property": "barrier to an atom's migration", "of": {"atom": "Ba", "mechanism": "vacancy", "path": "the easiest that leads in all three directions"}, "method": {"name": "r²SCAN+rVV10 in a supercell, on paths from nudged elastic bands in the learned potential PET-MAD", "program": "The DFT code, with UPET 0.3.1 and ASE 3.30 for the paths", "known_error": ""}, "notes": ["The barrier is the least energy, above the lowest form of one isolated vacancy, at which the hops that were found join into one network in three directions. The energy to make the vacancy, its binding to other defects, and zero-point motion are left out.", "The supercell has 54 atoms and repeats every 12.0 Å, with the crystal's lattice held. The vacancy is neutral, since the crystal is a metal.", "The potential's own figures and the size corrections come from structures that the learned potential PET-MAD relaxed and DFT didn't. The potential was trained on r²SCAN.", "Each energy has its own size correction, for the strain between the defect and its periodic copies, which the potential finds in a cell of 324 atoms.", "The search follows a limited number of forms and hops, and can miss a lower path.", "Fixed settings of the search for hops, unless a run says otherwise: BFGS relaxes the defect's forms to 0.015 eV/Å or for 150 steps, whichever comes first. Each hop is first relaxed halfway along, in up to 5 of the roomiest ways past the atoms in between. Only hops that may bear on a barrier, and a few more, get a band, by one of those ways. Another way gets one only if its middle lies below that band's top, so a lower way can be missed. A band starts with 5 to 9 images between its ends, and has springs of 1 eV/Å² and the improved tangent. FIRE moves it to 0.3 eV/Å or for 25 steps, and then, with its top image climbing and looser limits for the others, to 0.04 eV/Å or for 80 steps. A band that passes a resting place is split there. A top image that hasn't settled is then moved on its own, by BFGS. A hop is given up if its ends relax to other places, if over 0.12 eV/Å is left on its top image, or if an atom jumps over 2.2 Å between images. In a larger cell BFGS relaxes each form and saddle to 0.01 eV/Å or for 110 steps, with a saddle kept from moving along its unstable mode, or along its band if none is found. It counts as lost there if its fastest atom's distance to one of its 4 nearest neighbours changes by over 0.3 Å. Any band still running 120 minutes into the search is stopped, and so is any relaxation at 180 minutes.", "Fixed settings of the denser bands in PET-MAD: up to 12 hops that still have no saddle, and may decide the easiest path or the barrier that was asked for, get such bands from two starts, and keep the lower. Those have 7 to 35 images between their ends, whatever number the run has set, and springs of 5 eV/Å². FIRE moves them whole for up to 250 steps, and only then do their top images climb, by BFGS. They are given up 220 minutes into the search, and in this potential the search's other two limits on time are 180 minutes longer than usual.", "Fixed settings of DFT's correction of a hop: it takes up to 10 quasi-Newton steps, which start from the potential's force constants and move no atom over 0.2 Å. They end once the next is predicted to change the energy by under 0.02 eV, or 0.06 after the last that is allowed, and that change is added. A saddle whose first forces reach 0.15 eV/Å (rms) is also tested by a step off it, if any step is left.", "The values leave out spin–orbit coupling."], "caution": "Some of these results are doubtful; see the notes after them.", "values": {"barrier_in_all_three_directions_eV": 3.35, "hops_calculated_in_DFT": [{"between": "two Ba sites", "length_Å": 4.52, "direction": "along c", "saddle_above_the_lowest_form_eV": 3.35}], "neighbours_of_the_moving_atom": {"at_the_limiting_saddle": "3 As at 2.94 Å and 3 Au at 3.09 Å", "nearest_other_atom_there": "Ba at 5.00 Å", "nearest_As_there_had_they_not_moved": "2.63 Å", "nearest_As_when_it_is_on_its_lattice_site": "6 at 3.47 Å"}, "size_correction_in_the_barrier_eV": -0.13, "by_the_learned_potential_alone": {"barrier_in_all_three_directions_eV": 3.0, "energies_along_the_limiting_hop_without_size_correction_eV": [0.0, 0.18, 0.7, 1.54, 2.58, 3.13, 2.61, 1.54, 0.67, 0.16, 0.01], "limiting_hop_bows_by_Å": 0.0}}, "structure": {"cell": {"a": 4.553, "c": 9.032}, "sites": [["Ba", "2a", 0, 0, 0], ["Au", "2c", "1/3", "2/3", 0.25], ["As", "2d", "1/3", "2/3", 0.75]], "relaxed_in": "r²SCAN+rVV10", "starting_structure": "a calculated one from the Materials Project"}, "ground_state": {"method": "r²SCAN+rVV10", "program": "dft", "energy_above_hull_meV_per_atom": 0, "magnetic_order": "none"}, "notes_on_the_results": {"notes": ["The path also needs 1 other kind of hop, with a lower saddle, which this calculation left to the potential. Only hops between Ba's own sites were tried, though in an alloy a path through another element's may be lower.", "On the potential's vacancy and saddle, r²SCAN+rVV10 found forces of 0.08 eV/Å (rms). Relaxing them in r²SCAN+rVV10 moved atoms by up to 0.09 Å. That took 1 step for the vacancy and 2 steps for the saddle.", "Of 3 candidate hops, the potential has a finished band for 2. The search dropped 1 of the 3 beforehand, for lying over about 5 eV halfway or for sliding to another resting place. With no correction for the cell's size, it has the limiting hop's top at 3.13 eV. The lowest hop that this calculation left to the potential is one of 4.55 Å along a, with its top at 1.97 eV.", "The easiest path, which crosses the crystal in the ab plane, takes 1.98 eV, by a calculation that rests partly on structures which only the potential relaxed.", "In the supercell the potential has 1.97 eV for the saddle that limits its own easiest path, and on the same structures, with no atom moved, a second potential, PET-OMat, has 2.10 eV."]}, "run_times": {"this_property": ["The learned potential PET-MAD, relaxations and nudged elastic bands for a vacancy's hops, then single points of the smaller cell in PET-OMat (53 atoms, at least 2 paths, minima and saddles relaxed again with 323 atoms): 3.4 min on 16 vCPUs (AMD EPYC).", "The learned potential PET-MAD, finite-difference Hessian to precondition DFT's steps, 2 runs (53 atoms): 40 to 49 s each on 4 vCPUs (AMD EPYC).", "r²SCAN+rVV10 single point, 3 runs (53 atoms, 50 k-points): 40 to 50 s each on 16 vCPUs (AMD EPYC), summing to 2.3 min.", "r²SCAN+rVV10 single point, 2 runs (53 atoms, 50 k-points): 48 to 51 s each on 16 vCPUs (AMD EPYC).", "Together these used 2.1 vCPU-hours."]}}